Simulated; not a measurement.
{"material": "amorphous SiO₂/largely crystalline HfO₂ with an oxide layer of 75% Be and 25% Sr", "family": "dipole layers between amorphous silica and largely crystalline hafnia", "design": {"dopant": "Be", "codopant": "Sr", "share": 25}, "added_cations_1e14_per_cm2": {"Be": 5.44, "Sr": 1.81}, "method": "Learned potentials made this structure. NEP89 quenched the two films, and PET-MAD relaxed them, and then, with every mass set to 25 u, melted the middle of the stack at 5000 K, held it at 3200 K for 4.5 ps, cooled it to 1400 K in 9 ps and then to 100 K, and relaxed it. r²SCAN at 500 eV (PAW, Γ point, dipole correction) then relaxed it for up to 12 steps, towards 0.12 eV/Å. Atoms tagged 0 stayed where the potentials put them, and those tagged 2 moved as one body. The undoped stacks' and crystalline oxides' values were calculated beforehand in the DFT code, with the same PAW files. A threshold shift is the vacuum step of a blank, which is the same stack with a layer of HfO₂, less this stack's.", "check_against_measurements": "This method missed its check: for six elements, differences between mean shifts were 0.32 V off, where 0.25 was allowed and predicting no change gives 0.44. That supports a large change's direction, and not its size. The other quantities are unchecked. No measured shift was compared for Be. Measured with Sr alone, in other stacks: the most negative of five caps of unknown dose (Kirsch et al., Applied Physics Letters, 2008), whose shifts were 0.25 to 0.6 V in size (Sivasubramani et al., VLSI Symposium 2007).", "limits": "There is no silicon channel, gate metal or fixed charge, and the layer was put at the interface by hand. The potentials have no explicit long-range electrostatics. PET-MAD's energies favour large dipoles more than r²SCAN's do, so it probably exaggerates differences between layers. The slab's free faces can set its gap. The melt's height is fixed by an assumed volume for each oxide, which the added thickness mostly repeats.", "note": "This is one small glass. Its step scatters from glass to glass by 0.6 to 1.2 V, depending on the layer, so only the mean of many is a prediction. A state's shares are as the DFT code divides it among the atoms, and another division would give other shares.", "zero_of_the_shifts": "The blank only adds HfO₂ to HfO₂, which should shift nothing, yet its vacuum step lies 0.26 ± 0.05 V from that of the stack with no layer, for an unknown cause. So the zero of these shifts is unsure by about that much, and those from the blank were mostly more negative than the measured ones.", "threshold_shift_of_all_cells_V": {"mean": -0.321, "standard_error": 0.072, "cells": 128, "mean_from_the_stack_with_no_layer": -0.056}, "r2SCAN": {"vacuum_step_hafnia_less_silica_eV": -0.125, "slab_gap_eV": 3.503, "highest_filled_state_shares": {"Si": 0.0, "O": 0.94, "Hf": 0.03, "Be": 0.02, "Sr": 0.0}, "lowest_empty_state_shares": {"Si": 0.29, "O": 0.62, "Hf": 0.0, "Be": 0.01, "Sr": 0.08}, "threshold_shift_V": -1.897, "largest_force_left_eV_per_angstrom": 0.077, "dopants": {"Be": {"effective_coordination_number": 3.04, "oxygen_bond_angstrom": 1.57, "share_of_its_oxygens_on_Si": 0.53, "share_of_its_oxygens_on_Hf": 0.47}, "Sr": {"effective_coordination_number": 4.73, "oxygen_bond_angstrom": 2.522, "share_of_its_oxygens_on_Si": 1.0, "share_of_its_oxygens_on_Hf": 0.0}}, "Si_O_Si_bridges": 39, "oxygens_on_one_Si": 18, "O_O_bonds": 0}, "structure_from_the_learned_potentials": {"cell_angstrom": [10.5, 10.5, 28.0], "elements": "Si O Si O Si O Si Si O O O Si O Si O O O Si O O O O Si O Si O O O O Si O O O O O O Si Si Si Si Si O O O O O Si O O O O O O O O O Si O O O Si Si O O O Si O Si O O Si Si O O Hf Hf O O Hf O Hf O O O O Hf Hf O Hf O Hf O O Hf O O O O O Hf O Hf O O O O Hf O O O O Hf O O Hf O O Hf Hf O O Hf O Hf Hf O Hf O O O Hf O O O Hf O O O O O O Hf Hf O Be Be O O O Be Be O O O Be Sr Sr O O Be", "tags": "0101000011111101111111011001100100101110100001111000001000010100110100101212211221211221122211122111212111112212111122111222121212212212221212221111111111111111", "positions_angstrom": [[3.743, 9.258, 7.315], [4.772, 2.864, 11.99], [0.996, 9.025, 6.473], [2.742, 2.084, 10.697], [5.669, 6.847, 7.481], [3.729, 0.395, 7.528], [1.188, 6.043, 6.154], [9.689, 3.949, 5.923], [9.03, 10.406, 10.348], [4.958, 0.82, 10.356], [10.352, 3.609, 12.158], [8.785, 1.243, 9.422], [0.816, 5.915, 12.675], [0.924, 4.722, 11.546], [6.398, 7.084, 8.906], [7.718, 4.485, 12.04], [6.286, 1.504, 14.954], [4.673, 6.186, 14.484], [0.266, 4.888, 10.047], [1.11, 0.856, 12.518], [8.292, 2.236, 13.162], [2.569, 2.934, 13.419], [3.985, 4.706, 6.275], [9.631, 8.963, 12.591], [8.29, 6.577, 15.66], [5.349, 4.508, 5.35], [6.988, 3.467, 7.183], [8.678, 2.488, 10.457], [3.64, 0.421, 12.477], [10.188, 5.199, 8.588], [9.614, 4.097, 7.55], [0.48, 8.346, 10.403], [8.946, 6.193, 8.873], [3.477, 3.138, 6.514], [8.274, 7.992, 10.554], [4.702, 2.614, 8.596], [7.281, 1.1, 13.75], [9.325, 9.3, 14.162], [4.948, 1.239, 11.921], [4.295, 1.884, 7.211], [8.78, 3.231, 11.955], [2.595, 9.152, 6.166], [4.532, 5.652, 7.526], [8.241, 4.316, 5.217], [0.747, 9.041, 8.084], [2.519, 4.516, 11.351], [1.642, 6.205, 14.055], [8.102, 8.79, 8.062], [8.2, 5.39, 14.605], [8.18, 1.117, 6.179], [0.695, 7.567, 5.807], [9.844, 1.242, 8.188], [0.072, 10.287, 5.985], [0.232, 5.026, 5.336], [2.128, 10.206, 10.274], [2.716, 5.594, 5.75], [6.854, 4.629, 6.032], [5.634, 1.477, 6.399], [7.288, 1.22, 8.59], [6.336, 0.649, 12.484], [9.772, 1.103, 6.537], [9.556, 8.945, 10.996], [5.046, 8.304, 6.978], [3.22, 8.6, 8.708], [4.504, 4.824, 15.44], [8.083, 7.515, 8.953], [6.85, 6.189, 6.542], [1.656, 8.972, 9.401], [0.929, 5.877, 7.765], [10.278, 2.436, 5.739], [2.314, 0.718, 11.506], [7.044, 1.832, 7.094], [4.951, 7.506, 15.361], [3.097, 3.08, 20.77], [5.642, 1.32, 16.834], [1.848, 6.571, 22.356], [5.952, 4.826, 22.78], [8.663, 7.985, 14.935], [3.196, 10.194, 18.57], [0.702, 4.822, 22.783], [1.849, 3.074, 22.356], [6.98, 3.085, 17.015], [8.346, 3.073, 20.771], [1.46, 3.217, 17.003], [0.083, 9.835, 15.004], [9.76, 8.322, 21.252], [7.098, 3.074, 22.357], [7.042, 8.374, 18.385], [2.88, 2.943, 18.664], [0.704, 8.322, 22.777], [4.511, 8.326, 21.252], [5.626, 10.075, 20.967], [2.063, 4.835, 18.778], [5.483, 4.691, 17.448], [1.742, 1.214, 18.482], [0.704, 1.324, 22.779], [8.346, 6.577, 20.77], [9.319, 1.467, 19.092], [4.284, 6.356, 17.777], [5.286, 8.068, 17.31], [3.145, 4.827, 22.728], [8.212, 6.703, 18.658], [0.374, 6.57, 20.967], [4.136, 2.834, 16.884], [4.24, 8.529, 19.065], [9.503, 6.612, 16.855], [8.465, 10.047, 18.69], [1.955, 9.603, 17.067], [0.376, 3.074, 20.966], [3.095, 10.073, 20.769], [9.868, 9.845, 17.336], [9.761, 4.822, 21.253], [9.684, 4.929, 19.128], [4.541, 4.199, 19.057], [0.516, 0.962, 16.634], [5.825, 5.837, 13.342], [8.396, 1.327, 22.728], [1.847, 10.072, 22.354], [0.59, 8.322, 16.528], [4.325, 1.339, 19.046], [4.655, 10.035, 16.975], [9.761, 1.324, 21.253], [5.953, 1.324, 22.782], [7.097, 6.575, 22.355], [8.343, 3.31, 18.656], [3.146, 8.324, 22.727], [2.751, 3.417, 15.354], [3.145, 1.326, 22.722], [7.009, 0.634, 17.977], [8.392, 4.825, 22.725], [4.511, 4.825, 21.253], [7.066, 4.959, 18.82], [8.396, 8.325, 22.728], [8.345, 10.076, 20.771], [0.538, 5.029, 17.43], [5.625, 3.074, 20.968], [3.096, 6.574, 20.77], [5.954, 8.327, 22.779], [8.081, 10.301, 14.171], [0.372, 10.073, 20.967], [9.489, 8.198, 19.204], [4.513, 1.324, 21.251], [7.099, 10.074, 22.358], [5.625, 6.576, 20.965], [7.299, 5.243, 13.38], [4.055, 1.927, 9.784], [3.239, 6.268, 13.682], [1.097, 7.498, 14.789], [1.884, 1.49, 15.219], [3.102, 3.198, 11.936], [1.722, 1.609, 13.696], [6.995, 6.477, 16.714], [1.543, 6.872, 17.626], [9.297, 3.967, 16.981], [8.519, 2.942, 16.143], [6.385, 9.655, 9.676], [5.367, 4.978, 11.081], [1.467, 5.016, 15.234], [9.364, 1.735, 15.959], [2.783, 6.243, 18.475]]}, "structure_after_r2SCAN": {"cell_angstrom": [10.5, 10.5, 28.0], "elements": "Si O Si O Si O Si Si O O O Si O Si O O O Si O O O O Si O Si O O O O Si O O O O O O Si Si Si Si Si O O O O O Si O O O O O O O O O Si O O O Si Si O O O Si O Si O O Si Si O O Hf Hf O O Hf O Hf O O O O Hf Hf O Hf O Hf O O Hf O O O O O Hf O Hf O O O O Hf O O O O Hf O O Hf O O Hf Hf O O Hf O Hf Hf O Hf O O O Hf O O O Hf O O O O O O Hf Hf O Be Be O O O Be Be O O O Be Sr Sr O O Be", "tags": "0101000011111101111111011001100100101110100001111000001000010100110100101212211221211221122211122111212111112212111122111222121212212212221212221111111111111111", "positions_angstrom": [[3.743, 9.258, 7.315], [4.785, 2.811, 11.781], [0.996, 9.025, 6.473], [2.698, 2.017, 10.596], [5.669, 6.847, 7.481], [3.729, 0.395, 7.528], [1.188, 6.043, 6.154], [9.689, 3.949, 5.923], [9.078, 10.348, 10.295], [4.876, 0.703, 10.252], [10.402, 3.604, 12.129], [8.797, 1.203, 9.409], [0.906, 5.936, 12.519], [0.976, 4.69, 11.472], [6.398, 7.084, 8.906], [7.817, 4.555, 11.76], [6.321, 1.364, 14.784], [4.814, 6.237, 14.151], [0.256, 4.826, 10.01], [1.09, 0.877, 12.468], [8.218, 2.405, 13.101], [2.608, 2.93, 13.237], [3.985, 4.706, 6.275], [9.817, 8.884, 12.472], [8.459, 6.648, 15.366], [5.349, 4.508, 5.35], [6.988, 3.467, 7.183], [8.736, 2.44, 10.429], [3.652, 0.414, 12.424], [10.188, 5.199, 8.588], [9.614, 4.097, 7.55], [0.493, 8.184, 10.297], [8.946, 6.193, 8.873], [3.477, 3.138, 6.514], [8.291, 7.961, 10.532], [4.702, 2.614, 8.596], [7.328, 1.121, 13.573], [9.487, 9.367, 13.99], [4.952, 1.187, 11.806], [4.295, 1.884, 7.211], [8.83, 3.28, 11.86], [2.595, 9.152, 6.166], [4.532, 5.652, 7.526], [8.241, 4.316, 5.217], [0.747, 9.041, 8.084], [2.552, 4.476, 11.179], [1.795, 6.267, 13.846], [8.098, 8.782, 8.045], [8.332, 5.532, 14.244], [8.18, 1.117, 6.179], [0.695, 7.567, 5.807], [9.844, 1.242, 8.188], [0.072, 10.287, 5.985], [0.232, 5.026, 5.336], [2.068, 10.112, 10.316], [2.716, 5.594, 5.75], [6.854, 4.629, 6.032], [5.634, 1.477, 6.399], [7.288, 1.22, 8.59], [6.406, 0.658, 12.272], [9.772, 1.103, 6.537], [9.622, 8.869, 10.91], [5.046, 8.304, 6.978], [3.22, 8.6, 8.708], [4.672, 4.877, 15.094], [8.08, 7.509, 8.934], [6.85, 6.189, 6.542], [1.668, 8.906, 9.386], [0.929, 5.877, 7.765], [10.278, 2.436, 5.739], [2.298, 0.684, 11.478], [7.044, 1.832, 7.094], [5.158, 7.558, 15.004], [3.437, 3.092, 20.405], [5.862, 1.442, 16.744], [2.188, 6.583, 21.992], [6.292, 4.838, 22.415], [8.711, 8.121, 14.753], [3.488, 10.218, 18.252], [1.042, 4.834, 22.418], [2.189, 3.086, 21.991], [7.169, 3.201, 16.519], [8.687, 3.085, 20.406], [1.624, 3.25, 16.789], [0.248, 9.886, 14.804], [10.1, 8.334, 20.887], [7.439, 3.086, 21.992], [7.323, 8.481, 17.979], [3.14, 3.018, 18.369], [1.044, 8.334, 22.412], [4.851, 8.338, 20.887], [5.966, 10.087, 20.602], [2.352, 4.897, 18.452], [5.756, 4.769, 17.088], [2.078, 1.264, 18.264], [1.044, 1.336, 22.414], [8.686, 6.589, 20.405], [9.81, 1.486, 18.692], [4.517, 6.408, 17.419], [5.54, 8.097, 16.948], [3.485, 4.839, 22.364], [8.476, 6.696, 18.34], [0.714, 6.582, 20.602], [4.349, 2.889, 16.572], [4.535, 8.54, 18.718], [9.7, 6.659, 16.521], [8.642, 10.094, 18.375], [2.17, 9.655, 16.84], [0.716, 3.086, 20.601], [3.435, 10.085, 20.404], [10.046, 9.894, 17.073], [10.101, 4.834, 20.888], [9.958, 4.945, 18.782], [4.85, 4.238, 18.707], [0.663, 1.07, 16.576], [5.924, 5.908, 12.97], [8.736, 1.339, 22.363], [2.187, 10.084, 21.989], [0.79, 8.391, 16.311], [4.656, 1.377, 18.672], [5.005, 10.09, 16.712], [10.101, 1.336, 20.888], [6.293, 1.336, 22.417], [7.437, 6.587, 21.99], [8.569, 3.198, 18.238], [3.486, 8.336, 22.362], [2.906, 3.436, 15.134], [3.485, 1.338, 22.357], [7.36, 1.132, 17.999], [8.733, 4.837, 22.36], [4.851, 4.837, 20.888], [7.365, 4.932, 18.462], [8.736, 8.337, 22.364], [8.685, 10.088, 20.406], [0.752, 5.086, 17.151], [5.965, 3.086, 20.603], [3.436, 6.586, 20.405], [6.294, 8.339, 22.414], [8.286, 10.403, 13.83], [0.712, 10.085, 20.602], [9.754, 8.212, 18.84], [4.853, 1.336, 20.886], [7.439, 10.086, 21.993], [5.965, 6.588, 20.6], [7.403, 5.377, 13.044], [4.019, 1.869, 9.734], [3.363, 6.361, 13.391], [1.248, 7.562, 14.56], [2.008, 1.528, 15.102], [3.122, 3.165, 11.767], [1.741, 1.632, 13.614], [7.173, 6.508, 16.425], [1.768, 6.928, 17.346], [9.48, 4.081, 16.607], [8.71, 3.061, 15.753], [6.47, 9.644, 9.837], [5.443, 4.872, 10.79], [1.673, 5.07, 15.006], [9.49, 1.785, 15.818], [3.041, 6.296, 18.136]]}, "run_times": ["melt and quench of 2 cells with the learned potential PET-MAD, 64 runs (160 atoms): 2,404 to 5,234 s each on 4 vCPUs (AMD EPYC, Intel Xeon).", "r²SCAN relaxation, 128 runs (160 atoms): 104 to 851 s each on 16 vCPUs (AMD EPYC, Intel Xeon).", "HSE06 single point, 4 runs (160 atoms): 372 to 573 s each on 16 vCPUs (AMD EPYC, Intel Xeon)."]}